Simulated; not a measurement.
{"formula": "Na3InCr2O6", "space_group": "C2/m", "property": "magnetic ground state among collinear orders", "method": {"name": "r²SCAN+U (U = 1 eV on Cr)", "program": "dft", "known_error": "On oxides and halides with a U in our tests, it told rightly whether a magnet has a net moment or is an antiferromagnet in 158 of 184, missed measured ordered moments by 0.3 μB on average, and gave an order to 10 of 11 that really have none. Its competing phases and elements may have used any of our builds. Put on one zero, their energies agreed within 0.13 meV per atom in nine of ten, but about one magnetic run in fifty ended in another state."}, "notes": ["The moments are spins alone, and a site's is that within a sphere whose radius is about 0.4 of its atom's shortest bond.", "In our tests on oxides, the gap in r²SCAN with a U missed measured ones by 0.5 eV on average, and was about as often too wide as too narrow."], "caution": "Some of these results are doubtful; see the notes after them.", "structure": {"cell": {"a": 5.328, "b": 9.229, "c": 5.632, "beta": 108.43}, "sites": [["Na", "2a", 0, 0, 0], ["Na", "4g", 0, 0.3325, 0], ["In", "2d", 0, 0.5, 0.5], ["Cr", "4h", 0, 0.1668, 0.5], ["O", "4i", 0.2153, 0, 0.704], ["O", "8j", 0.2439, 0.3237, 0.7023]], "relaxed_in": "r²SCAN+U (U = 1 eV on Cr)", "starting_structure": "a calculated one from the Alexandria database"}, "values": {"magnetic_order": "ferromagnetic", "kind_of_order_is_decided_in_this_method": false, "net_moment_μB_per_formula_unit": 6.0, "magnetisation_T": 0.53, "site_moments_μB": {"Cr": 2.5}, "list_of_orders": [{"order": "parallel spins", "energy_meV_per_magnetic_atom": 0}, {"order": "spins opposed in none of the Cr–Cr pairs at 3.08 Å and all at 5.63 Å", "energy_meV_per_magnetic_atom": 0.0}, {"order": "spins opposed in 1/3 of the Cr–Cr pairs at 3.08 Å and none at 5.63 Å", "energy_meV_per_magnetic_atom": 2.0}, {"order": "spins opposed in 1/3 of the Cr–Cr pairs at 3.08 Å and all at 5.63 Å", "energy_meV_per_magnetic_atom": 2.0}, {"order": "spins opposed in all of the Cr–Cr pairs at 3.08 Å and half at 5.63 Å", "energy_meV_per_magnetic_atom": 12.9}]}, "ground_state": {"method": "r²SCAN+U", "program": "dft", "energy_above_hull_meV_per_atom": 32}, "notes_on_the_results": {"notes": ["By their coarse meshes of k-points, the list's energies can be several meV off.", "The magnetic order is undecided, since the lowest states are too close to rank with confidence. One of them has opposed spins and no net moment, and the values are for another.", "This is the lowest state found from 14 collinear starts. The list's distances and energies, per Cr, are from rougher runs with fewer k-points, on the structure relaxed from parallel spins. With the full k-points, and relaxed only where that promised a gain, the best other state lies within 0.1 meV per Cr of it. The gap depends on the order: in r²SCAN+U and on the same k-points, another state, with opposed spins and no net moment, has a gap that is 0.17 eV wider. In the rougher runs, an opposed order at +2.0 meV per Cr has a gap in r²SCAN+U that is 0.31 eV wider than parallel spins'. The list leaves out further states, from +2.6 up."]}}